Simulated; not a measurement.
{"material": "monolayer MoSSe (S side down) on Y(0001)", "family": "contacts to monolayer semiconductors", "design": {"channel": "S-down-MoSSe", "contact": "Y", "face": null}, "system": "monolayer MoSSe (S side down) on Y(0001)", "channel": "MoSSe (S side down)", "contact": "Y", "contact_structure": "hcp", "contact_face": "(0001)", "method": "One unstrained sheet on a slab of the contact, relaxed in r²SCAN+rVV10 by our DFT code, with 0.1 eV of Gaussian smearing, from a structure that the learned potential PET-MAD had chosen and relaxed. The free sheet's HSE06 band edges, with spin–orbit shifts from r²SCAN in VASP, are placed by the electrostatic potential at the sheet's innermost atoms. The values are the cells' weighted mean.", "check_against_measurements": {"summary": "Against published spectra of 18 monolayers on clean conductors (such as those of Bruix et al.), hole barriers were 0.20 eV off (root mean square, and 0.64 at worst), and the change from one channel to another 0.13 eV off, while three monolayer transistors' electron barriers (Xing et al. and Liu et al.) were 0.16 to 0.63 eV under the calculated ones. The change from one contact to another is much less sure: in those spectra it was 0.23 eV off, no better than predicting no change (0.20), and in devices, mostly of thicker flakes that were calculated as one sheet, it was 0.34 eV off against 0.42, a gain that rests on one laboratory's series, with only 5 of 14 large calculated changes measured at half their size or more. One more measured contact gave no result, as its relaxation didn't settle. A later comparison, with one spectrum each of MoSSe, WSSe, PtTe₂, phosphorene, arsenene and PbI₂ (such as that of Sakano et al.), was worse: their hole barriers were 0.38 eV off (0.73 for phosphorene), and a change of channel 0.41 eV, against 0.73 for predicting none. Beyond those, only the dichalcogenides of Mo and W, PtSe₂, InSe and GaSe were compared. The other properties, the metallic compounds and most of the other contacts weren't.", "properties": {"electron barrier": {"bar": "missed, with an error of 0.23 eV in a change of contact in spectra, against 0.20 for predicting no change, though it met the bar in devices and, over all the spectra, for a change of channel", "least_change_taken_as_resolved": "0.45 eV"}, "hole barrier": {"bar": "missed, with an error of 0.23 eV in a change of contact in spectra, against 0.20 for predicting no change, though it met the bar in devices and, over all the spectra, for a change of channel", "least_change_taken_as_resolved": "0.45 eV"}}, "failed": {"a barrier's change between two contacts, against spectra": "an error in a change of 0.23 eV, against a bar of 0.40 and 0.20 for predicting no change, though it beat that against devices"}}, "limits": "This is an ideal, clean and static contact to an undoped sheet, unlike a metal that is evaporated straight onto one. The free sheet's edges are moved rigidly, which leaves out the contact's screening of the gap and the mixing of their states. Barriers read from transistors can be far lower. Only pure Fe, Co and Ni have spin, and no charge density wave is looked for, though a contact's free top layer can relax into one. The sheet can shift one thin slab's work function by up to about 0.3 eV.", "notes": ["its edges are moved with the potential at its middle, so once carriers enter a band that lies on one side, the barriers can be off by about 0.3 eV"], "caution": "Some of these results are doubtful; see the notes after them.", "definitions": "The electron barrier is the sheet's conduction edge less the Fermi level, and the hole barrier the Fermi level less its valence edge. The spacing is between the two facing planes of atoms. The work of separation parts the two without letting either relax.", "free_sheet": {"structure": "Janus 2H", "lattice_A": [3.237, 3.237], "ionisation_energy_eV": 6.376, "electron_affinity_eV": 4.429}, "values": {"electron_barrier_eV": 0.522, "hole_barrier_eV": 1.425, "work_function_of_slab_underside_eV": 3.331, "vacuum_level_change_on_adding_sheet_eV": 0.867, "rigid_work_of_separation_J_per_m2": 2.193, "spacing_between_outer_planes_A": 2.207}, "cells": [{"contact_thickness": "4 planes", "contact_strains": [0.0004, 0.0004], "area_A2": 81.65, "weight": 0.5, "values": {"electron_barrier_eV": 0.522, "hole_barrier_eV": 1.425, "work_function_of_slab_underside_eV": 3.332, "vacuum_level_change_on_adding_sheet_eV": 0.864, "rigid_work_of_separation_J_per_m2": 2.19, "spacing_between_outer_planes_A": 2.205}, "largest_force_eV_per_A": 0.034, "structure_from_learned_potential": {"cell_A": [[9.71, 0.0, 0.0], [-4.855, 8.409, 0.0], [0.0, 0.0, 28.014]], "symbols": ["Mo", "S", "Se", "Mo", "S", "Se", "Mo", "S", "Se", "Mo", "S", "Se", "Mo", "S", "Se", "Mo", "S", "Se", "Mo", "S", "Se", "Mo", "S", "Se", "Mo", "S", "Se", "Y", "Y", "Y", "Y", "Y", "Y", "Y", "Y", "Y", "Y", "Y", "Y", "Y", "Y", "Y", "Y", "Y", "Y", "Y", "Y", "Y", "Y", "Y", "Y", "Y", "Y", "Y", "Y"], "positions_A": [[6.042, 1.327, 19.24], [5.992, 3.24, 17.694], [5.954, 3.207, 20.93], [4.363, 4.183, 19.192], [4.415, 6.128, 17.702], [4.372, 6.01, 20.94], [2.761, 6.955, 19.24], [2.779, 8.802, 17.578], [2.778, 8.799, 20.956], [9.238, 1.301, 19.24], [9.132, 3.145, 17.7], [9.252, 3.165, 20.939], [7.605, 4.141, 19.291], [7.633, 5.996, 17.788], [7.633, 5.996, 21.014], [6.039, 6.949, 19.292], [6.067, 8.799, 17.694], [6.058, 8.844, 20.93], [12.55, 1.328, 19.192], [12.49, 3.196, 17.504], [12.488, 3.194, 20.865], [10.839, 4.074, 19.192], [10.842, 5.954, 17.692], [10.887, 5.936, 20.931], [9.254, 6.901, 19.291], [9.355, 8.72, 17.702], [9.276, 8.813, 20.94], [-0.099, -0.21, 15.406], [3.164, 1.188, 15.571], [0.848, 3.875, 15.573], [-2.074, 6.004, 15.123], [7.173, 2.41, 15.41], [4.329, 4.534, 15.574], [1.267, 7.399, 15.409], [-0.694, 2.002, 12.605], [2.774, 3.204, 12.605], [0.0, 5.606, 12.605], [-2.774, 8.009, 12.605], [6.242, 4.405, 12.605], [3.468, 6.807, 12.605], [5.549, 0.801, 12.605], [0.0, 0.0, 9.733], [3.468, 1.201, 9.733], [0.694, 3.604, 9.733], [-2.081, 6.006, 9.733], [6.936, 2.403, 9.733], [4.161, 4.805, 9.733], [1.387, 7.208, 9.733], [-0.694, 2.002, 7.0], [2.774, 3.204, 7.0], [0.0, 5.606, 7.0], [-2.774, 8.009, 7.0], [6.242, 4.405, 7.0], [3.468, 6.807, 7.0], [5.549, 0.801, 7.0]]}, "structure_after_dft": {"cell_A": [[9.71, 0.0, 0.0], [-4.855, 8.409, 0.0], [0.0, 0.0, 28.014]], "symbols": ["Mo", "S", "Se", "Mo", "S", "Se", "Mo", "S", "Se", "Mo", "S", "Se", "Mo", "S", "Se", "Mo", "S", "Se", "Mo", "S", "Se", "Mo", "S", "Se", "Mo", "S", "Se", "Y", "Y", "Y", "Y", "Y", "Y", "Y", "Y", "Y", "Y", "Y", "Y", "Y", "Y", "Y", "Y", "Y", "Y", "Y", "Y", "Y", "Y", "Y", "Y", "Y", "Y", "Y", "Y"], "positions_A": [[6.026, 1.241, 19.276], [5.95, 3.224, 17.751], [5.923, 3.205, 20.906], [4.329, 4.301, 19.219], [4.432, 6.179, 17.633], [4.392, 6.045, 21.01], [2.856, 6.997, 19.278], [2.779, 8.81, 17.547], [2.779, 8.81, 21.015], [9.167, 1.372, 19.277], [9.087, 3.149, 17.636], [9.223, 3.18, 21.008], [7.639, 4.118, 19.31], [7.634, 6.007, 17.836], [7.634, 6.007, 21.008], [5.994, 6.946, 19.31], [6.065, 8.855, 17.749], [6.063, 8.888, 20.907], [12.66, 1.312, 19.219], [12.488, 3.204, 17.463], [12.488, 3.204, 20.849], [10.766, 4.002, 19.219], [10.886, 5.942, 17.75], [10.915, 5.927, 20.907], [9.267, 6.956, 19.31], [9.382, 8.694, 17.635], [9.288, 8.796, 21.008], [-0.086, -0.239, 15.439], [3.106, 1.205, 15.583], [0.881, 3.919, 15.584], [-2.081, 6.007, 15.161], [7.19, 2.448, 15.442], [4.341, 4.49, 15.582], [1.224, 7.405, 15.44], [-0.694, 2.002, 12.598], [2.774, 3.204, 12.598], [0.0, 5.606, 12.598], [-2.774, 8.009, 12.598], [6.242, 4.405, 12.598], [3.468, 6.807, 12.598], [5.549, 0.801, 12.598], [0.0, 0.0, 9.746], [3.468, 1.201, 9.746], [0.694, 3.604, 9.746], [-2.081, 6.006, 9.746], [6.936, 2.403, 9.746], [4.161, 4.805, 9.746], [1.387, 7.208, 9.746], [-0.694, 2.002, 6.952], [2.774, 3.204, 6.952], [0.0, 5.606, 6.952], [-2.774, 8.009, 6.952], [6.242, 4.405, 6.952], [3.468, 6.807, 6.952], [5.549, 0.801, 6.952]]}}, {"contact_thickness": "5 planes", "contact_strains": [0.0004, 0.0004], "area_A2": 81.65, "weight": 0.5, "values": {"electron_barrier_eV": 0.523, "hole_barrier_eV": 1.424, "work_function_of_slab_underside_eV": 3.329, "vacuum_level_change_on_adding_sheet_eV": 0.87, "rigid_work_of_separation_J_per_m2": 2.196, "spacing_between_outer_planes_A": 2.209}, "largest_force_eV_per_A": 0.035, "structure_from_learned_potential": {"cell_A": [[9.71, 0.0, 0.0], [-4.855, 8.409, 0.0], [0.0, 0.0, 30.865]], "symbols": ["Mo", "S", "Se", "Mo", "S", "Se", "Mo", "S", "Se", "Mo", "S", "Se", "Mo", "S", "Se", "Mo", "S", "Se", "Mo", "S", "Se", "Mo", "S", "Se", "Mo", "S", "Se", "Y", "Y", "Y", "Y", "Y", "Y", "Y", "Y", "Y", "Y", "Y", "Y", "Y", "Y", "Y", "Y", "Y", "Y", "Y", "Y", "Y", "Y", "Y", "Y", "Y", "Y", "Y", "Y", "Y", "Y", "Y", "Y", "Y", "Y", "Y"], "positions_A": [[4.14, 2.96, 22.142], [4.17, 4.816, 20.638], [4.17, 4.817, 23.865], [2.576, 5.768, 22.14], [2.602, 7.618, 20.543], [2.596, 7.662, 23.778], [0.917, 8.526, 22.091], [0.809, 10.371, 20.554], [0.93, 10.389, 23.789], [7.376, 2.885, 22.043], [7.38, 4.767, 20.546], [7.424, 4.752, 23.777], [5.791, 5.719, 22.139], [5.893, 7.539, 20.553], [5.817, 7.631, 23.785], [4.232, 8.557, 22.041], [4.171, 10.419, 20.353], [4.17, 10.419, 23.718], [10.607, 2.999, 22.043], [10.661, 4.945, 20.552], [10.62, 4.831, 23.788], [9.008, 5.774, 22.089], [9.025, 7.618, 20.425], [9.022, 7.617, 23.807], [7.436, 8.559, 22.09], [7.383, 10.473, 20.544], [7.344, 10.437, 23.781], [-0.286, 0.002, 18.416], [3.685, 1.213, 18.254], [0.851, 3.365, 18.41], [-2.189, 6.198, 18.255], [7.088, 2.678, 18.425], [4.169, 4.806, 17.974], [1.298, 7.022, 18.252], [-0.694, 2.002, 15.454], [2.774, 3.204, 15.454], [0.0, 5.606, 15.454], [-2.774, 8.009, 15.454], [6.242, 4.405, 15.454], [3.468, 6.807, 15.454], [5.549, 0.801, 15.454], [0.0, 0.0, 12.586], [3.468, 1.201, 12.586], [0.694, 3.604, 12.586], [-2.081, 6.006, 12.586], [6.936, 2.403, 12.586], [4.161, 4.805, 12.586], [1.387, 7.208, 12.586], [-0.694, 2.002, 9.73], [2.774, 3.204, 9.73], [0.0, 5.606, 9.73], [-2.774, 8.009, 9.73], [6.242, 4.405, 9.73], [3.468, 6.807, 9.73], [5.549, 0.801, 9.73], [0.0, 0.0, 7.0], [3.468, 1.201, 7.0], [0.694, 3.604, 7.0], [-2.081, 6.006, 7.0], [6.936, 2.403, 7.0], [4.161, 4.805, 7.0], [1.387, 7.208, 7.0]]}, "structure_after_dft": {"cell_A": [[9.71, 0.0, 0.0], [-4.855, 8.409, 0.0], [0.0, 0.0, 30.865]], "symbols": ["Mo", "S", "Se", "Mo", "S", "Se", "Mo", "S", "Se", "Mo", "S", "Se", "Mo", "S", "Se", "Mo", "S", "Se", "Mo", "S", "Se", "Mo", "S", "Se", "Mo", "S", "Se", "Y", "Y", "Y", "Y", "Y", "Y", "Y", "Y", "Y", "Y", "Y", "Y", "Y", "Y", "Y", "Y", "Y", "Y", "Y", "Y", "Y", "Y", "Y", "Y", "Y", "Y", "Y", "Y", "Y", "Y", "Y", "Y", "Y", "Y", "Y"], "positions_A": [[4.172, 2.921, 22.149], [4.166, 4.811, 20.677], [4.166, 4.811, 23.848], [2.525, 5.75, 22.149], [2.597, 7.661, 20.59], [2.596, 7.692, 23.747], [0.845, 8.591, 22.115], [0.76, 10.363, 20.473], [0.897, 10.394, 23.852], [7.292, 2.8, 22.06], [7.42, 4.741, 20.594], [7.448, 4.727, 23.746], [5.801, 5.76, 22.149], [5.914, 7.495, 20.476], [5.82, 7.598, 23.85], [4.34, 8.522, 22.06], [4.166, 10.414, 20.302], [4.166, 10.416, 23.688], [10.572, 3.11, 22.06], [10.678, 4.984, 20.471], [10.637, 4.85, 23.854], [9.103, 5.795, 22.115], [9.02, 7.613, 20.396], [9.021, 7.613, 23.848], [7.408, 8.455, 22.114], [7.335, 10.438, 20.592], [7.309, 10.42, 23.746], [-0.352, 0.005, 18.42], [3.704, 1.238, 18.279], [0.871, 3.295, 18.421], [-2.229, 6.19, 18.278], [7.12, 2.703, 18.415], [4.162, 4.803, 18.006], [1.304, 6.987, 18.277], [-0.694, 2.002, 15.446], [2.774, 3.204, 15.446], [0.0, 5.606, 15.446], [-2.774, 8.009, 15.446], [6.242, 4.405, 15.446], [3.468, 6.807, 15.446], [5.549, 0.801, 15.446], [0.0, 0.0, 12.61], [3.468, 1.201, 12.61], [0.694, 3.604, 12.61], [-2.081, 6.006, 12.61], [6.936, 2.403, 12.61], [4.161, 4.805, 12.61], [1.387, 7.208, 12.61], [-0.694, 2.002, 9.744], [2.774, 3.204, 9.744], [0.0, 5.606, 9.744], [-2.774, 8.009, 9.744], [6.242, 4.405, 9.744], [3.468, 6.807, 9.744], [5.549, 0.801, 9.744], [0.0, 0.0, 6.958], [3.468, 1.201, 6.958], [0.694, 3.604, 6.958], [-2.081, 6.006, 6.958], [6.936, 2.403, 6.958], [4.161, 4.805, 6.958], [1.387, 7.208, 6.958]]}}], "notes_on_the_results": {"notes": ["the sheet is polar, so its ionisation energy and affinity are those of the side that faces the contact; on the free sheet's far side the vacuum level differs from that side's by −0.74 eV, in r²SCAN", "the sheet is bound by over 2 J/m², so mixed states probably fill its gap, and the barriers only say where the free sheet's edges would lie"]}, "run_times": ["starting structure from the learned potential PET-MAD, 2 runs (55 to 62 atoms): 39 s each on 16 vCPUs (AMD EPYC, Intel Xeon).", "r²SCAN+rVV10 relaxation in our DFT code, 2 runs (55 to 62 atoms): 309 to 505 s each on 16 vCPUs (AMD EPYC).", "r²SCAN+rVV10 single point in our DFT code, 2 runs (55 to 62 atoms): 145 to 228 s each on 16 vCPUs (AMD EPYC).", "r²SCAN+rVV10 single points on the whole and its two parts in our DFT code, 2 runs (55 to 62 atoms): 123 to 174 s each on 16 vCPUs (AMD EPYC)."]}